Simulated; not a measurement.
{"material": "Sn on GaN(10-10)", "family": "contacts to nitride semiconductors", "design": {"semiconductor": "GaN", "face": "(10-10)", "contact": "Sn"}, "name": "Sn on GaN(10-10)", "semiconductor": "GaN", "semiconductor_face": "(10-10)", "contact": "Sn", "contact_structure": "white tin", "contact_space_group": "I4_1/amd", "spin": "none, so any magnetic order is left out", "terminating_element": null, "segregated_element": null, "method": "Periodic cells of alternating semiconductor and contact, each with two interfaces and its own orientation of the contact, which takes the strain. The learned potential PET-MAD chose each cell's endings and arrangement. Our DFT code then relaxed all but the semiconductor's middle in r²SCAN (PAW, 480 eV). A barrier joins r²SCAN's Fermi level to the bulk's HSE06 band edges through the electrostatic potential in that middle, with spin–orbit coupling in the valence edge. It and the interface energy are means of the cell's two interfaces. The interface energy is against the bulk semiconductor and the strained contact, whose strain energy is the learned potential's, at the chemical potentials given, and against the pure element for any added atoms. A relaxation has settled once its forces are under 0.12 eV/Å and the next step promises under 0.03 eV, or once they are under 0.35 eV/Å and two steps have gained under 0.03 eV.", "check_against_measurements": {"summary": "This method failed its comparison with measurements on such contacts. Against published electron barriers of 13 contacts on GaN and AlN, it was 1.16 eV off (root mean square), though studies of n-type and p-type layers differ by more than that among themselves. Within one study, the difference between two contacts was 1.00 eV off, which is worse than the 0.42 eV of predicting none. AlGaN₂, BN, most compounds and interface energies are unchecked. That comparison came before the search was made to favour stoichiometric faces, and a rerun of most of its cases was still worse than predicting none. The calculated gaps of GaN and AlN are 3.15 and 5.61 eV, against a measured 3.43 (Liu et al., MRS Proceedings) and 6.02 (Physical Review B 82, 075208, 2010). So these values are this method's, and aren't known to be a real contact's.", "properties": {}}, "notes": ["every interface is clean and at 0 K; the search lets the outer 3 to 4 Å of each crystal mix, which for a reactive metal can take up most or all of the contact, as that may be only 11 Å thick", "the search is short and can miss the lowest arrangement, and the barriers have no image lowering or band bending", "the k-mesh is shifted to leave out the zone's centre, so states at a band's very edge aren't sampled; a negative barrier means that the Fermi level lies in the band, and its size is rough", "VASP supplied the band edges' small steps from the k-mesh to the true extrema, and the spin–orbit shift"], "caution": "Some of these results are doubtful; see the notes after them.", "electron_barrier_eV": 1.06, "hole_barrier_eV": 2.09, "hse06_band_gap_eV": 3.15, "interface_energy_J_per_m2": 1.38, "values_are": "means over the cells", "cells_without_a_result": 0, "barrier_standard_error_eV": 0.19, "barrier_standard_error_is": "from the 0.27 eV by which such a contact's cells usually scatter", "chemical_potentials_against_the_elements_eV": {"Ga": -0.65, "N": -0.65, "Sn": 0.0}, "cells": [{"contact_face": "(110)", "contact_strains_percent": [3.9, -3.8], "area_angstrom2": 66.2, "formula": "Ga64N64Sn43", "electron_barrier_eV": 1.02, "hole_barrier_eV": 2.13, "interface_energy_J_per_m2": 1.39, "k_mesh": [4, 4, 1], "largest_force_eV_per_angstrom": 0.071, "relaxation_settled": true, "thickest_mixed_layer_angstrom": 0.0, "contact_atoms": 43, "contact_atoms_over_3.6_angstrom_from_the_semiconductors": 31, "structure_from_the_learned_potential": {"lattice_angstrom": [[3.188, 5.194, 0.0], [-9.565, 5.194, 0.0], [-0.422, 0.233, 40.87]], "species": ["Sn", "Sn", "Sn", "Sn", "Sn", "Sn", "Sn", "Sn", "Sn", "Sn", "Sn", "Sn", "Ga", "Ga", "N", "Ga", "N", "Ga", "N", "N", "N", "N", "Ga", "N", "Ga", "N", "Ga", "Ga", "Ga", "N", "Ga", "N", "Ga", "Ga", "N", "N", "N", "N", "N", "N", "Ga", "Ga", "Ga", "Ga", "Ga", "N", "Ga", "N", "Ga", "N", "Ga", "N", "Ga", "N", "Ga", "N", "Ga", "N", "Ga", "N", "Ga", "N", "Ga", "N", "Ga", "N", "Ga", "N", "Ga", "N", "Ga", "N", "Ga", "N", "Ga", "N", "Ga", "N", "Ga", "N", "Ga", "N", "Ga", "N", "Ga", "N", "Ga", "N", "Ga", "N", "Ga", "N", "Ga", "N", "Ga", "N", "Ga", "N", "Ga", "N", "Ga", "N", "Ga", "N", "Ga", "N", "Ga", "N", "Ga", "Ga", "Ga", "Ga", "N", "N", "N", "N", "Ga", "N", "N", "Ga", "Ga", "N", "N", "Ga", "Ga", "Ga", "N", "Ga", "N", "N", "Ga", "N", "Ga", "Ga", "N", "N", "N", "N", "Ga", "Ga", "Sn", "Sn", "Sn", "Sn", "Sn", "Sn", "Sn", "Sn", "Sn", "Sn", "Sn", "Sn", "Sn", "Sn", "Sn", "Sn", "Sn", "Sn", "Sn", "Sn", "Sn", "Sn", "Sn", "Sn", "Sn", "Sn", "Sn", "Sn", "Sn", "Sn", "Sn"], "cartesian_positions_angstrom": [[-5.169, 8.574, -15.686], [-4.201, 5.698, -15.185], [0.684, 1.673, -15.422], [-0.643, 7.762, -15.49], [0.137, 4.723, -15.23], [-6.866, 9.771, -13.494], [-2.065, 4.85, -13.155], [-5.877, 5.453, -12.718], [-4.585, 8.12, -12.235], [-1.487, 7.769, -12.176], [-8.168, 7.423, -12.089], [-1.592, 2.131, -11.99], [-1.618, 5.131, -10.161], [1.592, 5.185, -10.124], [-4.764, 8.502, -10.098], [-7.953, 5.252, -10.085], [1.598, 3.247, -10.103], [-4.81, 5.162, -10.136], [-4.763, 3.209, -10.07], [-1.593, 3.194, -10.052], [-3.203, 5.823, -9.259], [-0.033, 5.796, -9.225], [-6.36, 7.818, -9.204], [-6.359, 5.864, -9.173], [-3.184, 7.779, -9.201], [-0.004, 0.643, -9.189], [-3.193, 2.559, -9.158], [0.012, 2.602, -9.152], [-3.192, 5.183, -7.368], [-3.189, 8.423, -7.366], [-0.007, 5.178, -7.345], [-6.372, 8.43, -7.358], [-6.373, 5.187, -7.336], [-6.377, 10.378, -7.331], [-3.188, 3.228, -7.345], [0.006, 3.231, -7.329], [-1.604, 5.831, -6.454], [-4.775, 5.83, -6.446], [1.587, 5.831, -6.445], [-7.969, 5.831, -6.436], [-4.779, 7.787, -6.434], [-1.598, 7.788, -6.43], [-7.96, 7.786, -6.425], [-1.594, 2.593, -6.422], [-1.596, 5.196, -4.595], [-1.595, 3.24, -4.598], [1.593, 5.194, -4.59], [1.596, 3.239, -4.599], [-4.78, 5.194, -4.593], [-4.784, 3.237, -4.603], [-7.97, 5.192, -4.588], [-4.783, 8.431, -4.604], [-3.188, 2.599, -3.682], [0.0, 5.836, -3.682], [0.0, 2.599, -3.682], [0.0, 0.642, -3.682], [-3.188, 7.792, -3.682], [-3.188, 5.836, -3.682], [-6.377, 7.792, -3.682], [-6.377, 5.836, -3.682], [0.0, 5.196, -1.841], [0.0, 3.239, -1.841], [0.0, 0.002, -1.841], [-6.377, 8.433, -1.841], [-3.188, 5.196, -1.841], [-3.188, 3.239, -1.841], [-6.377, 5.196, -1.841], [-3.188, 8.433, -1.841], [-1.594, 2.599, -0.92], [1.594, 5.836, -0.92], [1.594, 2.599, -0.92], [-7.971, 5.836, -0.92], [-4.783, 2.599, -0.92], [-1.594, 5.836, -0.92], [-4.783, 7.792, -0.92], [-4.783, 5.836, -0.92], [1.594, 5.196, 0.92], [1.594, 3.239, 0.92], [-7.971, 5.196, 0.92], [-4.783, 8.433, 0.92], [-1.594, 5.196, 0.92], [-1.594, 3.239, 0.92], [-4.783, 5.196, 0.92], [-4.783, 3.239, 0.92], [0.0, 2.599, 1.841], [0.0, 0.642, 1.841], [-6.377, 7.792, 1.841], [-6.377, 5.836, 1.841], [-3.188, 2.599, 1.841], [0.0, 5.836, 1.841], [-3.188, 7.792, 1.841], [-3.188, 5.836, 1.841], [0.0, 0.002, 3.682], [-6.377, 8.433, 3.682], [-6.377, 5.196, 3.682], [-3.188, 8.433, 3.682], [0.0, 5.196, 3.682], [0.0, 3.239, 3.682], [-3.188, 5.196, 3.682], [-3.188, 3.239, 3.682], [1.595, 2.601, 4.594], [-7.971, 5.839, 4.6], [-4.783, 7.791, 4.588], [-4.782, 5.836, 4.608], [-1.593, 2.597, 4.587], [1.593, 5.835, 4.604], [-4.783, 2.6, 4.588], [-1.596, 5.838, 4.603], [-7.968, 5.197, 6.423], [1.592, 5.195, 6.433], [-1.597, 5.196, 6.429], [-4.779, 5.198, 6.44], [-4.782, 8.435, 6.438], [-4.783, 3.242, 6.44], [-1.591, 3.24, 6.434], [1.596, 3.24, 6.454], [-3.19, 7.792, 7.333], [0.005, 0.639, 7.347], [-0.006, 5.834, 7.355], [-3.183, 2.595, 7.325], [-6.371, 7.788, 7.346], [-6.38, 5.836, 7.36], [-3.184, 5.84, 7.371], [-0.003, 2.592, 7.347], [-0.014, 5.188, 9.186], [-6.367, 10.385, 9.17], [-3.195, 8.453, 9.197], [-6.394, 5.217, 9.193], [-3.17, 3.256, 9.177], [-6.344, 8.425, 9.214], [-3.166, 5.206, 9.212], [-0.029, 3.232, 9.211], [-1.582, 7.828, 10.052], [-4.76, 7.771, 10.127], [-1.582, 5.899, 10.117], [1.599, 5.787, 10.072], [-4.786, 5.821, 10.102], [-7.983, 5.879, 10.117], [-1.601, 2.532, 10.115], [-7.971, 7.837, 10.149], [1.587, 4.641, 12.012], [-8.22, 5.234, 12.179], [-4.906, 4.861, 12.106], [-1.349, 5.687, 12.318], [-3.897, 7.667, 12.882], [-2.629, 2.933, 12.603], [-6.511, 6.764, 14.19], [1.902, 4.389, 15.156], [-2.431, 5.583, 15.436], [-1.838, 2.474, 15.359], [-3.048, 9.181, 15.292], [-4.65, 6.734, 17.139], [-5.362, 9.765, 17.014], [0.614, 2.367, 17.032], [-0.095, 5.559, 17.19], [-4.027, 3.49, 17.179], [-1.446, 1.622, 19.228], [-2.111, 4.66, 19.344], [-2.792, 7.711, 19.326], [-6.582, 5.65, 19.229], [2.394, 3.54, 19.277], [-4.965, 7.855, 21.432], [0.648, 0.534, 21.175], [0.128, 3.705, 21.409], [-0.505, 6.843, 21.299], [-4.428, 4.739, 21.312], [-1.93, 3.112, 23.568], [-2.554, 6.148, 23.398], [-6.365, 4.188, 23.588], [-7.21, 7.107, 23.337], [1.875, 5.213, 23.429]]}, "structure_relaxed_in_r2scan": {"lattice_angstrom": [[3.188, 5.194, 0.0], [-9.565, 5.194, 0.0], [-0.538, 0.414, 40.801]], "species": ["Sn", "Sn", "Sn", "Sn", "Sn", "Sn", "Sn", "Sn", "Sn", "Sn", "Sn", "Sn", "Ga", "Ga", "N", "Ga", "N", "Ga", "N", "N", "N", "N", "Ga", "N", "Ga", "N", "Ga", "Ga", "Ga", "N", "Ga", "N", "Ga", "Ga", "N", "N", "N", "N", "N", "N", "Ga", "Ga", "Ga", "Ga", "Ga", "N", "Ga", "N", "Ga", "N", "Ga", "N", "Ga", "N", "Ga", "N", "Ga", "N", "Ga", "N", "Ga", "N", "Ga", "N", "Ga", "N", "Ga", "N", "Ga", "N", "Ga", "N", "Ga", "N", "Ga", "N", "Ga", "N", "Ga", "N", "Ga", "N", "Ga", "N", "Ga", "N", "Ga", "N", "Ga", "N", "Ga", "N", "Ga", "N", "Ga", "N", "Ga", "N", "Ga", "N", "Ga", "N", "Ga", "N", "Ga", "N", "Ga", "N", "Ga", "Ga", "Ga", "Ga", "N", "N", "N", "N", "Ga", "N", "N", "Ga", "Ga", "N", "N", "Ga", "Ga", "Ga", "N", "Ga", "N", "N", "Ga", "N", "Ga", "Ga", "N", "N", "N", "N", "Ga", "Ga", "Sn", "Sn", "Sn", "Sn", "Sn", "Sn", "Sn", "Sn", "Sn", "Sn", "Sn", "Sn", "Sn", "Sn", "Sn", "Sn", "Sn", "Sn", "Sn", "Sn", "Sn", "Sn", "Sn", "Sn", "Sn", "Sn", "Sn", "Sn", "Sn", "Sn", "Sn"], "cartesian_positions_angstrom": [[-5.068, 8.415, -15.773], [-3.927, 5.595, -15.104], [0.843, 1.634, -15.241], [-0.585, 7.706, -15.419], [0.217, 4.673, -15.244], [-6.744, 9.585, -13.669], [-1.829, 4.933, -13.065], [-5.784, 5.488, -12.785], [-4.51, 8.135, -12.239], [-1.496, 7.926, -12.19], [-8.144, 7.324, -12.076], [-1.643, 2.15, -11.994], [-1.625, 5.139, -10.171], [1.569, 5.22, -10.147], [-4.772, 8.525, -10.08], [-7.975, 5.272, -10.099], [1.581, 3.28, -10.112], [-4.817, 5.198, -10.158], [-4.78, 3.247, -10.029], [-1.613, 3.202, -10.031], [-3.212, 5.845, -9.248], [-0.051, 5.816, -9.209], [-6.374, 7.844, -9.219], [-6.37, 5.888, -9.177], [-3.197, 7.802, -9.19], [-0.023, 0.665, -9.173], [-3.21, 2.577, -9.147], [0.002, 2.623, -9.159], [-3.201, 5.196, -7.38], [-3.198, 8.439, -7.343], [-0.017, 5.191, -7.356], [-6.381, 8.442, -7.351], [-6.38, 5.204, -7.354], [-6.388, 10.391, -7.344], [-3.197, 3.242, -7.321], [-0.001, 3.244, -7.32], [-1.612, 5.839, -6.446], [-4.783, 5.84, -6.441], [1.578, 5.84, -6.438], [-7.976, 5.84, -6.433], [-4.79, 7.797, -6.438], [-1.608, 7.796, -6.428], [-7.967, 7.795, -6.43], [-1.6, 2.601, -6.423], [-1.598, 5.197, -4.603], [-1.594, 3.242, -4.587], [1.592, 5.195, -4.599], [1.596, 3.241, -4.591], [-4.781, 5.197, -4.602], [-4.785, 3.241, -4.59], [-7.971, 5.194, -4.598], [-4.784, 8.433, -4.594], [-3.188, 2.599, -3.682], [0.0, 5.836, -3.682], [0.0, 2.599, -3.682], [0.0, 0.642, -3.682], [-3.188, 7.792, -3.682], [-3.188, 5.836, -3.682], [-6.377, 7.792, -3.682], [-6.377, 5.836, -3.682], [0.0, 5.196, -1.841], [0.0, 3.239, -1.841], [0.0, 0.002, -1.841], [-6.377, 8.433, -1.841], [-3.188, 5.196, -1.841], [-3.188, 3.239, -1.841], [-6.377, 5.196, -1.841], [-3.188, 8.433, -1.841], [-1.594, 2.599, -0.92], [1.594, 5.836, -0.92], [1.594, 2.599, -0.92], [-7.971, 5.836, -0.92], [-4.783, 2.599, -0.92], [-1.594, 5.836, -0.92], [-4.783, 7.792, -0.92], [-4.783, 5.836, -0.92], [1.594, 5.196, 0.92], [1.594, 3.239, 0.92], [-7.971, 5.196, 0.92], [-4.783, 8.433, 0.92], [-1.594, 5.196, 0.92], [-1.594, 3.239, 0.92], [-4.783, 5.196, 0.92], [-4.783, 3.239, 0.92], [0.0, 2.599, 1.841], [0.0, 0.642, 1.841], [-6.377, 7.792, 1.841], [-6.377, 5.836, 1.841], [-3.188, 2.599, 1.841], [0.0, 5.836, 1.841], [-3.188, 7.792, 1.841], [-3.188, 5.836, 1.841], [0.0, 0.002, 3.682], [-6.377, 8.433, 3.682], [-6.377, 5.196, 3.682], [-3.188, 8.433, 3.682], [0.0, 5.196, 3.682], [0.0, 3.239, 3.682], [-3.188, 5.196, 3.682], [-3.188, 3.239, 3.682], [1.594, 2.599, 4.606], [-7.97, 5.837, 4.596], [-4.785, 7.79, 4.596], [-4.785, 5.834, 4.602], [-1.592, 2.594, 4.593], [1.594, 5.832, 4.596], [-4.784, 2.598, 4.592], [-1.597, 5.837, 4.591], [-7.972, 5.194, 6.434], [1.592, 5.188, 6.437], [-1.603, 5.191, 6.428], [-4.791, 5.195, 6.447], [-4.793, 8.431, 6.435], [-4.791, 3.239, 6.429], [-1.593, 3.235, 6.426], [1.591, 3.233, 6.454], [-3.2, 7.789, 7.332], [0.003, 0.634, 7.341], [-0.011, 5.83, 7.33], [-3.186, 2.588, 7.32], [-6.379, 7.785, 7.373], [-6.388, 5.831, 7.37], [-3.194, 5.838, 7.353], [-0.01, 2.587, 7.368], [-0.019, 5.177, 9.176], [-6.373, 10.394, 9.188], [-3.208, 8.446, 9.185], [-6.413, 5.21, 9.228], [-3.184, 3.25, 9.152], [-6.347, 8.427, 9.219], [-3.181, 5.191, 9.205], [-0.043, 3.227, 9.206], [-1.589, 7.77, 9.974], [-4.771, 7.744, 10.131], [-1.594, 5.876, 10.076], [1.582, 5.796, 10.04], [-4.794, 5.791, 10.107], [-7.995, 5.893, 10.137], [-1.619, 2.54, 10.142], [-7.983, 7.871, 10.202], [1.522, 4.705, 12.043], [-8.31, 5.401, 12.254], [-4.751, 5.012, 12.201], [-1.361, 5.773, 12.366], [-3.792, 7.972, 12.72], [-2.619, 2.976, 12.576], [-6.318, 6.828, 14.125], [1.87, 4.388, 15.255], [-2.326, 5.657, 15.449], [-1.731, 2.579, 15.286], [-3.087, 9.216, 15.299], [-4.587, 6.704, 17.113], [-5.363, 9.684, 17.119], [0.744, 2.259, 17.019], [-0.057, 5.626, 17.236], [-3.992, 3.463, 17.076], [-1.325, 1.666, 19.209], [-2.087, 4.602, 19.293], [-2.716, 7.68, 19.339], [-6.513, 5.59, 19.176], [2.333, 3.416, 19.376], [-4.893, 7.894, 21.481], [0.702, 0.504, 21.107], [0.076, 3.849, 21.43], [-0.465, 6.876, 21.234], [-4.367, 4.907, 21.272], [-1.953, 2.984, 23.475], [-2.423, 6.061, 23.412], [-6.318, 4.218, 23.487], [-7.241, 7.024, 23.302], [1.952, 5.221, 23.343]]}}, {"contact_face": "(110)", "contact_strains_percent": [3.3, -3.2], "area_angstrom2": 66.2, "formula": "Ga64N64Sn42", "electron_barrier_eV": 1.1, "hole_barrier_eV": 2.06, "interface_energy_J_per_m2": 1.37, "k_mesh": [4, 4, 1], "largest_force_eV_per_angstrom": 0.068, "relaxation_settled": true, "thickest_mixed_layer_angstrom": 0.0, "contact_atoms": 42, "contact_atoms_over_3.6_angstrom_from_the_semiconductors": 31, "structure_from_the_learned_potential": {"lattice_angstrom": [[6.377, 0.0, 0.0], [0.0, 10.388, 0.0], [3.647, -3.212, 40.514]], "species": ["Sn", "Sn", "Sn", "Sn", "Sn", "Sn", "Sn", "Sn", "Sn", "Sn", "Sn", "Sn", "Ga", "Ga", "Ga", "Ga", "N", "N", "N", "N", "N", "N", "Ga", "Ga", "N", "N", "Ga", "Ga", "Ga", "Ga", "N", "Ga", "N", "Ga", "N", "N", "N", "N", "N", "N", "Ga", "Ga", "Ga", "Ga", "Ga", "N", "Ga", "N", "Ga", "N", "Ga", "N", "Ga", "N", "Ga", "N", "Ga", "N", "Ga", "N", "Ga", "N", "Ga", "N", "Ga", "N", "Ga", "N", "Ga", "N", "Ga", "N", "Ga", "N", "Ga", "N", "Ga", "N", "Ga", "N", "Ga", "N", "Ga", "N", "Ga", "N", "Ga", "N", "Ga", "N", "Ga", "N", "Ga", "N", "Ga", "N", "Ga", "N", "Ga", "N", "Ga", "N", "Ga", "N", "Ga", "N", "Ga", "N", "Ga", "Ga", "Ga", "Ga", "N", "N", "N", "N", "N", "Ga", "Ga", "N", "Ga", "N", "N", "Ga", "N", "Ga", "N", "Ga", "Ga", "N", "Ga", "N", "N", "Ga", "N", "Ga", "Ga", "Ga", "N", "N", "Sn", "Sn", "Sn", "Sn", "Sn", "Sn", "Sn", "Sn", "Sn", "Sn", "Sn", "Sn", "Sn", "Sn", "Sn", "Sn", "Sn", "Sn", "Sn", "Sn", "Sn", "Sn", "Sn", "Sn", "Sn", "Sn", "Sn", "Sn", "Sn", "Sn"], "cartesian_positions_angstrom": [[5.691, 3.935, -15.733], [0.765, 8.192, -15.878], [3.974, 10.361, -15.583], [2.854, 6.098, -15.377], [1.556, 1.811, -15.365], [6.362, 9.98, -13.626], [4.734, 5.006, -13.053], [1.378, 5.09, -12.978], [1.72, 7.97, -12.219], [4.663, 7.951, -12.255], [1.6, 2.164, -12.012], [4.748, 2.163, -11.984], [1.597, 5.137, -10.163], [4.782, 5.124, -10.128], [1.593, 10.433, -10.102], [4.78, 10.43, -10.111], [1.597, 8.477, -10.118], [4.782, 8.472, -10.141], [1.598, 3.203, -10.026], [4.779, 3.196, -10.028], [6.374, 5.834, -9.267], [3.191, 5.837, -9.262], [6.375, 7.795, -9.239], [3.193, 7.798, -9.217], [6.373, 0.631, -9.169], [3.188, 0.629, -9.16], [0.005, 2.581, -9.134], [3.182, 2.578, -9.125], [0.0, 5.194, -7.368], [3.187, 5.193, -7.365], [6.375, 8.411, -7.386], [6.376, 10.365, -7.327], [3.19, 8.414, -7.374], [3.188, 10.367, -7.321], [6.376, 3.243, -7.322], [3.189, 3.243, -7.317], [1.593, 5.834, -6.461], [4.782, 5.833, -6.46], [4.783, 0.635, -6.43], [1.592, 0.635, -6.431], [1.592, 7.787, -6.445], [4.785, 7.785, -6.442], [4.784, 2.595, -6.411], [1.593, 2.595, -6.412], [4.783, -0.003, -4.585], [4.783, 8.428, -4.609], [4.783, 5.196, -4.597], [4.782, 3.242, -4.591], [1.594, -0.003, -4.585], [1.593, 8.428, -4.611], [1.594, 5.197, -4.597], [1.594, 3.242, -4.591], [3.188, 7.792, -3.682], [3.188, 5.836, -3.682], [3.188, 2.599, -3.682], [3.188, 0.642, -3.682], [6.377, 7.792, -3.682], [6.377, 5.836, -3.682], [6.377, 2.599, -3.682], [6.377, 0.642, -3.682], [6.377, 0.002, -1.841], [6.377, 8.433, -1.841], [6.377, 5.196, -1.841], [6.377, 3.239, -1.841], [3.188, 0.002, -1.841], [3.188, 8.433, -1.841], [3.188, 5.196, -1.841], [3.188, 3.239, -1.841], [4.783, 7.792, -0.92], [4.783, 5.836, -0.92], [4.783, 2.599, -0.92], [4.783, 0.642, -0.92], [1.594, 7.792, -0.92], [1.594, 5.836, -0.92], [1.594, 2.599, -0.92], [1.594, 0.642, -0.92], [1.594, 0.002, 0.92], [1.594, 8.433, 0.92], [1.594, 5.196, 0.92], [1.594, 3.239, 0.92], [4.783, 0.002, 0.92], [4.783, 8.433, 0.92], [4.783, 5.196, 0.92], [4.783, 3.239, 0.92], [6.377, 7.792, 1.841], [6.377, 5.836, 1.841], [6.377, 2.599, 1.841], [6.377, 0.642, 1.841], [3.188, 7.792, 1.841], [3.188, 5.836, 1.841], [3.188, 2.599, 1.841], [3.188, 0.642, 1.841], [3.188, 0.002, 3.682], [3.188, 8.433, 3.682], [3.188, 5.196, 3.682], [3.188, 3.239, 3.682], [6.377, 0.002, 3.682], [6.377, 8.433, 3.682], [6.377, 5.196, 3.682], [6.377, 3.239, 3.682], [1.594, 7.793, 4.594], [1.594, 5.838, 4.604], [1.595, 2.598, 4.586], [1.594, 0.641, 4.607], [4.785, 7.795, 4.594], [4.783, 5.841, 4.597], [4.782, 2.596, 4.582], [4.782, 0.639, 4.608], [4.784, 5.196, 6.42], [1.592, 5.197, 6.433], [4.78, 10.389, 6.442], [1.595, 10.39, 6.44], [4.779, 3.24, 6.42], [1.592, 3.24, 6.429], [4.793, 8.436, 6.452], [1.598, 8.435, 6.449], [3.195, 5.848, 7.344], [6.37, 2.592, 7.319], [3.19, 2.591, 7.324], [6.369, 5.844, 7.354], [3.197, 7.8, 7.347], [6.375, 0.634, 7.37], [3.185, 0.634, 7.378], [0.009, 7.796, 7.36], [6.347, 3.243, 9.146], [3.2, 5.201, 9.162], [3.2, 3.248, 9.156], [6.358, 5.194, 9.182], [0.005, 10.411, 9.214], [3.203, 8.439, 9.214], [3.174, 10.407, 9.23], [0.029, 8.436, 9.249], [1.587, 5.804, 10.074], [1.579, 2.679, 10.066], [1.585, 0.72, 10.122], [1.626, 7.732, 10.128], [4.793, 7.778, 10.153], [4.782, 2.605, 10.135], [4.765, 0.654, 10.152], [4.781, 5.834, 10.163], [1.71, 4.663, 11.982], [4.632, 4.542, 11.997], [4.968, 9.921, 12.038], [1.397, 0.575, 12.315], [2.448, 8.236, 12.7], [6.334, 5.218, 14.318], [2.435, 2.638, 14.528], [4.767, 0.72, 14.774], [3.933, 6.949, 14.883], [0.666, 8.915, 15.024], [4.565, 8.875, 16.971], [6.256, 2.809, 16.204], [1.279, 6.629, 16.751], [2.194, 0.47, 16.664], [3.533, 4.461, 16.746], [3.869, 1.955, 18.723], [5.203, 6.108, 18.617], [6.336, -0.021, 18.835], [1.133, 4.011, 18.766], [2.345, 8.222, 19.013], [6.195, 7.902, 20.884], [1.404, 1.736, 20.805], [2.738, 5.781, 20.689], [3.768, 10.006, 20.943], [5.002, 3.68, 20.956], [5.432, 1.174, 22.966], [6.753, 5.404, 22.701], [1.304, 9.472, 22.978], [2.585, 3.259, 23.14], [3.822, 7.445, 22.97]]}, "structure_relaxed_in_r2scan": {"lattice_angstrom": [[6.377, 0.0, 0.0], [0.0, 10.388, 0.0], [3.284, -3.098, 40.545]], "species": ["Sn", "Sn", "Sn", "Sn", "Sn", "Sn", "Sn", "Sn", "Sn", "Sn", "Sn", "Sn", "Ga", "Ga", "Ga", "Ga", "N", "N", "N", "N", "N", "N", "Ga", "Ga", "N", "N", "Ga", "Ga", "Ga", "Ga", "N", "Ga", "N", "Ga", "N", "N", "N", "N", "N", "N", "Ga", "Ga", "Ga", "Ga", "Ga", "N", "Ga", "N", "Ga", "N", "Ga", "N", "Ga", "N", "Ga", "N", "Ga", "N", "Ga", "N", "Ga", "N", "Ga", "N", "Ga", "N", "Ga", "N", "Ga", "N", "Ga", "N", "Ga", "N", "Ga", "N", "Ga", "N", "Ga", "N", "Ga", "N", "Ga", "N", "Ga", "N", "Ga", "N", "Ga", "N", "Ga", "N", "Ga", "N", "Ga", "N", "Ga", "N", "Ga", "N", "Ga", "N", "Ga", "N", "Ga", "N", "Ga", "N", "Ga", "Ga", "Ga", "Ga", "N", "N", "N", "N", "N", "Ga", "Ga", "N", "Ga", "N", "N", "Ga", "N", "Ga", "N", "Ga", "Ga", "N", "Ga", "N", "N", "Ga", "N", "Ga", "Ga", "Ga", "N", "N", "Sn", "Sn", "Sn", "Sn", "Sn", "Sn", "Sn", "Sn", "Sn", "Sn", "Sn", "Sn", "Sn", "Sn", "Sn", "Sn", "Sn", "Sn", "Sn", "Sn", "Sn", "Sn", "Sn", "Sn", "Sn", "Sn", "Sn", "Sn", "Sn", "Sn"], "cartesian_positions_angstrom": [[5.916, 3.864, -15.509], [0.934, 8.237, -15.674], [4.188, 10.487, -15.666], [3.062, 6.12, -15.235], [1.644, 1.683, -15.317], [6.306, 10.202, -13.459], [4.721, 5.155, -12.924], [1.363, 5.152, -12.948], [1.674, 8.068, -12.279], [4.616, 8.103, -12.31], [1.66, 2.179, -12.033], [4.706, 2.19, -12.025], [1.58, 5.136, -10.169], [4.755, 5.127, -10.122], [1.584, 10.453, -10.142], [4.758, 10.446, -10.132], [1.579, 8.49, -10.118], [4.761, 8.483, -10.139], [1.593, 3.207, -10.02], [4.778, 3.199, -10.022], [6.358, 5.845, -9.255], [3.165, 5.847, -9.243], [6.359, 7.81, -9.255], [3.172, 7.815, -9.232], [6.361, 0.638, -9.175], [3.173, 0.639, -9.152], [-0.001, 2.585, -9.143], [3.179, 2.585, -9.128], [-0.008, 5.2, -7.38], [3.176, 5.201, -7.371], [6.366, 8.419, -7.381], [6.368, 10.372, -7.348], [3.181, 8.42, -7.369], [3.18, 10.372, -7.335], [6.372, 3.248, -7.317], [3.184, 3.25, -7.308], [1.583, 5.838, -6.454], [4.775, 5.837, -6.454], [4.778, 0.639, -6.428], [1.584, 0.639, -6.428], [1.583, 7.791, -6.453], [4.777, 7.789, -6.451], [4.78, 2.598, -6.417], [1.588, 2.598, -6.418], [4.783, -0.003, -4.595], [4.782, 8.429, -4.604], [4.782, 5.197, -4.606], [4.783, 3.242, -4.584], [1.592, -0.003, -4.595], [1.593, 8.428, -4.606], [1.593, 5.197, -4.605], [1.594, 3.243, -4.585], [3.188, 7.792, -3.682], [3.188, 5.836, -3.682], [3.188, 2.599, -3.682], [3.188, 0.642, -3.682], [6.377, 7.792, -3.682], [6.377, 5.836, -3.682], [6.377, 2.599, -3.682], [6.377, 0.642, -3.682], [6.377, 0.002, -1.841], [6.377, 8.433, -1.841], [6.377, 5.196, -1.841], [6.377, 3.239, -1.841], [3.188, 0.002, -1.841], [3.188, 8.433, -1.841], [3.188, 5.196, -1.841], [3.188, 3.239, -1.841], [4.783, 7.792, -0.92], [4.783, 5.836, -0.92], [4.783, 2.599, -0.92], [4.783, 0.642, -0.92], [1.594, 7.792, -0.92], [1.594, 5.836, -0.92], [1.594, 2.599, -0.92], [1.594, 0.642, -0.92], [1.594, 0.002, 0.92], [1.594, 8.433, 0.92], [1.594, 5.196, 0.92], [1.594, 3.239, 0.92], [4.783, 0.002, 0.92], [4.783, 8.433, 0.92], [4.783, 5.196, 0.92], [4.783, 3.239, 0.92], [6.377, 7.792, 1.841], [6.377, 5.836, 1.841], [6.377, 2.599, 1.841], [6.377, 0.642, 1.841], [3.188, 7.792, 1.841], [3.188, 5.836, 1.841], [3.188, 2.599, 1.841], [3.188, 0.642, 1.841], [3.188, 0.002, 3.682], [3.188, 8.433, 3.682], [3.188, 5.196, 3.682], [3.188, 3.239, 3.682], [6.377, 0.002, 3.682], [6.377, 8.433, 3.682], [6.377, 5.196, 3.682], [6.377, 3.239, 3.682], [1.596, 7.792, 4.601], [1.594, 5.838, 4.596], [1.595, 2.597, 4.593], [1.595, 0.64, 4.604], [4.786, 7.794, 4.601], [4.784, 5.84, 4.59], [4.783, 2.594, 4.588], [4.783, 0.638, 4.603], [4.793, 5.195, 6.423], [1.6, 5.195, 6.435], [4.789, 10.387, 6.448], [1.603, 10.389, 6.447], [4.788, 3.239, 6.412], [1.601, 3.238, 6.424], [4.804, 8.435, 6.446], [1.61, 8.435, 6.443], [3.202, 5.848, 7.331], [6.377, 2.591, 7.329], [3.201, 2.592, 7.335], [6.38, 5.844, 7.344], [3.208, 7.801, 7.358], [6.383, 0.633, 7.368], [3.196, 0.636, 7.371], [0.022, 7.794, 7.367], [6.36, 3.24, 9.138], [3.217, 5.202, 9.159], [3.221, 3.246, 9.149], [6.374, 5.191, 9.183], [0.019, 10.412, 9.225], [3.224, 8.444, 9.21], [3.197, 10.413, 9.235], [0.057, 8.438, 9.233], [1.606, 5.794, 10.068], [1.594, 2.682, 10.077], [1.606, 0.726, 10.116], [1.649, 7.722, 10.135], [4.824, 7.783, 10.155], [4.801, 2.614, 10.164], [4.788, 0.657, 10.162], [4.797, 5.846, 10.133], [1.758, 4.603, 11.979], [4.64, 4.577, 11.996], [4.959, 9.892, 12.073], [1.44, 0.499, 12.299], [2.424, 8.227, 12.689], [6.365, 5.615, 14.029], [2.464, 2.493, 14.512], [4.857, 0.769, 14.772], [3.679, 6.892, 15.011], [0.542, 8.609, 14.99], [4.528, 8.905, 17.005], [6.265, 3.185, 15.886], [1.231, 6.563, 17.026], [2.167, 0.39, 16.633], [3.52, 4.331, 16.788], [3.752, 1.839, 18.817], [5.003, 6.109, 18.76], [6.381, 0.15, 18.74], [0.96, 3.931, 18.717], [2.282, 8.313, 19.125], [6.175, 7.919, 20.94], [1.265, 1.808, 20.928], [2.542, 5.665, 20.729], [3.813, 9.982, 21.026], [4.906, 3.535, 21.101], [5.336, 1.151, 23.241], [6.538, 5.448, 22.784], [1.324, 9.639, 22.886], [2.567, 3.281, 23.268], [3.77, 7.44, 22.956]]}}], "notes_on_the_results": {"known_limit": "This design's search didn't favour stoichiometric faces.", "notes": ["in cell 2 the thin contact has sheared, changed its structure or lost its order, as most atoms in its middle have left its crystal's sites, and the interface energy includes what that gained"]}, "run_times": ["structure search with the learned potential PET-MAD, 2 runs (170 to 171 atoms): 752 to 877 s each on 16 vCPUs (AMD EPYC).", "r²SCAN relaxation in our DFT code, 2 runs (170 to 171 atoms): 205 to 297 s each on 16 vCPUs (AMD EPYC).", "r²SCAN single point in our DFT code (171 atoms): 1,199 s on 16 vCPUs (AMD EPYC).", "r²SCAN single point in our DFT code (170 atoms): 298 s on 16 vCPUs (Intel Xeon)."]}